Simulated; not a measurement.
{"formula": "AgIn3P2Te2", "space_group": "P-4m2", "property": "Seebeck coefficient against doping and temperature", "of": {"carriers": "electrons"}, "method": {"name": "Boltzmann equation at a constant relaxation time, on HSE06's bands with spin–orbit coupling, as our own script fitted them to its levels and r²SCAN's", "program": "The DFT code and BoltzTraP2 26.3.1", "known_error": "In our tests on 16 doped crystals with gaps under 1 eV in r²SCAN, it missed 66 measured coefficients by 20 μV/K in the median, and nine in ten by under 70. Our checks add no k-points between the lines that a note describes, so a value can occasionally be off by several times what they show, above all where many bands cross near an edge, as in a supercell."}, "notes": ["Each mass is that of one parabolic band with as many electrons and the same conductivity or Seebeck coefficient. Those are of the electrons alone, and count the undoped crystal's own among them.", "The values without an axis are for grains of all orientations side by side.", "While one sign of carrier conducts, the coefficient depends on how the relaxation time changes with energy, and not on its length. The second set of values has scattering in proportion to the density of states, which in doped crystals missed measurements by more, nearly always falling short, and sometimes had the wrong sign.", "Doping only moves the Fermi level in the static crystal's bands, which is crude at 10²¹ per cm³. Phonon drag and polarons are left out, and whether the crystal can be so doped or so heated isn't calculated.", "The remaining notes are on the crystal's structure and ground state.", "The ground state's two gaps alone don't show whether spin–orbit coupling has inverted the bands.", "r²SCAN+rVV10 puts Cu's and Ag's filled d levels too high, so such a compound's gap is typically 0.6 to 1.1 eV too narrow, and can close.", "With spin–orbit coupling a gap in r²SCAN+rVV10 is usually too narrow, unless the bands are inverted, so it needn't be nearer the real one than the gap without."], "caution": "Some of these results are doubtful; see the notes after them.", "values": {"net_doping_per_cm3": [1e+18, 1e+19, 1e+20, 1e+21], "seebeck_coefficient_microvolt_per_K": {"300 K": [-177, -57, null, null], "600 K": [-267, -110, null, null], "900 K": [-298, -160, -96, null]}, "seebeck_coefficient_with_scattering_by_density_of_states_microvolt_per_K": {"300 K": [-127, -21, null, null], "600 K": [-204, -52, null, null], "900 K": [-245, -84, 22, null]}, "seebeck_coefficient_by_axis_microvolt_per_K": {"a": {"300 K": [-176, -56, null, null], "600 K": [-266, -109, null, null], "900 K": [-289, -159, -99, null]}, "c": {"300 K": [-179, -58, null, null], "600 K": [-269, -112, null, null], "900 K": [-317, -161, -87, null]}}, "conductivity_over_relaxation_time_1e18_per_ohm_m_s": {"300 K": [0.32, 2.5, null, null], "600 K": [0.28, 2.3, null, null], "900 K": [0.28, 2.1, 13, null]}, "conductivity_over_relaxation_time_by_axis_1e18_per_ohm_m_s": {"a": {"300 K": [0.33, 2.5, null, null], "600 K": [0.29, 2.4, null, null], "900 K": [0.29, 2.2, 13, null]}, "c": {"300 K": [0.3, 2.4, null, null], "600 K": [0.27, 2.3, null, null], "900 K": [0.27, 2.1, 12, null]}}, "undoped_seebeck_coefficient_microvolt_per_K": {"300 K": -648, "600 K": -380, "900 K": -251}, "undoped_seebeck_coefficient_with_scattering_by_density_of_states_microvolt_per_K": {"300 K": -994, "600 K": -510, "900 K": -326}, "undoped_seebeck_coefficient_by_axis_microvolt_per_K": {"a": {"300 K": -555, "600 K": -326, "900 K": -202}, "c": {"300 K": -892, "600 K": -514, "900 K": -373}}, "undoped_conductivity_over_relaxation_time_1e18_per_ohm_m_s": {"300 K": 6e-06, "600 K": 0.0076, "900 K": 0.12}, "undoped_conductivity_over_relaxation_time_by_axis_1e18_per_ohm_m_s": {"a": {"300 K": 6.5e-06, "600 K": 0.0081, "900 K": 0.12}, "c": {"300 K": 4.9e-06, "600 K": 0.0066, "900 K": 0.1}}, "undoped_carriers_of_each_sign_per_cm3": {"300 K": 14000000000000.0, "600 K": 2.3e+16, "900 K": 4.1e+17}, "fermi_level_above_the_conduction_band_bottom_eV": {"300 K": [0.03, 0.18, null, null], "600 K": [-0.02, 0.16, null, null], "900 K": [-0.08, 0.13, 0.5, null]}, "conductivity_mass_in_electron_masses": {"300 K": [0.088, 0.11, null, null], "600 K": [0.1, 0.12, null, null], "900 K": [0.12, 0.13, 0.22, null]}, "seebeck_mass_in_electron_masses": {"300 K": [0.079, 0.089, null, null], "600 K": [0.084, 0.094, null, null], "900 K": [0.093, 0.1, 0.24, null]}, "highest_power_factor_over_relaxation_time_1e10_W_per_m_K2_s": {"300 K": 1.1, "600 K": 4.1, "900 K": 12}, "doping_at_that_power_factor_per_cm3": {"300 K": 2e+18, "600 K": 8e+19, "900 K": 1e+20}, "seebeck_coefficient_at_that_power_factor_microvolt_per_K": {"300 K": -138, "600 K": -59, "900 K": -96}, "with_a_coefficient_of_at_least_100_microvolt_per_K": {"highest_power_factor_over_relaxation_time_1e10_W_per_m_K2_s": {"600 K": 2.9, "900 K": 7.0}, "doping_at_that_power_factor_per_cm3": {"600 K": 7e+18, "900 K": 4e+19}, "seebeck_coefficient_at_that_power_factor_microvolt_per_K": {"600 K": -130, "900 K": -100}}, "gap_of_these_bands_eV": 0.6}, "structure": {"cell": {"a": 4.301, "c": 12.629}, "sites": [["Ag", "1a", 0, 0, 0], ["In", "1d", 0, 0, 0.5], ["In", "2f", 0.5, 0.5, 0.2755], ["P", "2g", 0, 0.5, 0.3877], ["Te", "2g", 0, 0.5, 0.8642]], "relaxed_in": "r²SCAN+rVV10", "starting_structure": "a calculated one, made by putting other elements into a structure from the Materials Project or the Crystallography Open Database and relaxing it with the learned potential PET-OMat"}, "ground_state": {"method": "r²SCAN+rVV10", "program": "dft", "energy_above_hull_meV_per_atom": 25, "magnetic_order": "none"}, "notes_on_the_results": {"notes": ["The bands are r²SCAN's, corrected by a fit to HSE06's own levels at 44 k-points. Near the edges the fit misses a point that is left out of it by about 2 meV, on average.", "The bands have a gap of 0.60 eV, against a gap of 0.23 eV in r²SCAN with spin–orbit coupling. HSE06 was made self-consistent on a thin k-mesh, which can widen a narrow gap by about 0.05 eV.", "The sums count the calculated bands' states within 1.2 eV of the band edges, with BoltzTraP2's limit on the Fermi function's argument (fd._FD_XMAX) set to 60. For the second set, our script finds the mean squared velocity at each energy in bins of 0.005 meV, on up to eight randomly shifted k-meshes.", "BoltzTraP2 interpolated the bands from 693 k-points that symmetry leaves distinct, and misses further points near the edges by about 1 meV. The crystal's lattice planes lie up to 12.6 Å apart, so each k-point near a band edge was put on a line of 16 across the zone, at right angles to those planes. As a check, the sums were repeated with lines of half as many, and with a Fourier series that is smoother from one line to the next, each time with other random shifts. That changes the given tables of Seebeck coefficients and conductivities by 1% or less, with a coefficient's size taken as at least 86 μV/K and at most 500.", "The undoped crystal's own electrons and holes change the coefficient by 10 μV/K or more up to 10¹⁸ per cm³ at 900 K, and the second set's often at heavier doping and lower temperature too. Those values hang on the gap, and on giving electrons and holes the same relaxation time.", "The undoped values hang on the gap, and the coefficient above all on the assumption that electrons and holes have the same relaxation time. At 300 and 600 K they hold only for a perfect crystal, since a real one's defects can outnumber so few carriers.", "A null Seebeck coefficient at one doping is where the Fermi level would lie over 0.5 eV beyond the gap, which wasn't calculated.", "The highest power factor is sought among the dopings of 10¹⁷ to 10²¹ per cm³ that give the coefficient the carriers' own sign, and leave the Fermi level within 0.5 eV of the gap. At 600 and 900 K it is still rising at one of those limits. At 600 and 900 K its coefficient is under 100 μV/K in size, so the carriers' own conduction of heat would leave a poor thermoelectric."]}, "run_times": {"this_property": ["r²SCAN single point, 2 runs (8 atoms): 6 s (36 k-points) and 9 s (144 k-points) on 4 vCPUs (AMD EPYC 9R45).", "r²SCAN single point with band energies, 3 runs (8 atoms, 100 k-points): from 10 s (bands at 3 k-points) to 29 s (bands at 78 k-points) on 4 vCPUs (Intel Xeon 6975P-C), summing to 51 s.", "r²SCAN+SOC single point with band energies, 10 runs (8 atoms, 100 k-points): from 13 s (bands at 6 k-points) to 1.7 min (bands at 114 k-points) on 16 vCPUs, summing to 9.0 min.", "Gaussian-process model of a hybrid's correction to the bands, 3 runs: 1 s each on 4 vCPUs (AMD EPYC), summing to 3 s.", "HSE06+SOC single point with band energies, 2 runs (8 atoms, 16 k-points, light settings): 4.1 min (bands at 17 k-points) and 5.0 min (bands at 21 k-points) on 16 vCPUs (AMD EPYC).", "BoltzTraP2, band interpolation and Boltzmann transport, 3 runs (8 atoms, 10 bands): from 22 s (415 irreducible k-points) to 24 s (693 irreducible k-points) on 4 vCPUs (Intel Xeon), summing to 69 s.", "Together these used 5.0 vCPU-hours."]}}